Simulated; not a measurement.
{"material": "amorphous SiO₂/largely crystalline HfO₂ with an oxide layer of Dy, at 10.9×10¹⁴ cations/cm²", "family": "thinner and thicker dipole layers between amorphous silica and largely crystalline hafnia", "design": {"dopant": "Dy", "codopant": null, "share": 50, "cations": 12}, "added_cations_1e14_per_cm2": {"Dy": 10.88}, "method": "Learned potentials made this structure. NEP89 quenched the two films, and PET-MAD relaxed them, and then, with every mass set to 25 u, melted the middle of the stack at 5000 K, held it at 3200 K for 4.5 ps, cooled it to 1400 K in 9 ps and then to 100 K, and relaxed it. r²SCAN in our DFT code at 500 eV (PAW, Γ point, dipole correction) then relaxed it for up to 12 steps, towards 0.12 eV/Å. Atoms tagged 0 stayed where the potentials put them, and those tagged 2 moved as one body. The undoped stacks' and crystalline oxides' values were calculated beforehand in our DFT code, with the same PAW files. A threshold shift is the vacuum step of a blank, which is the same stack with a layer of HfO₂, less this stack's. The learned potential is poor for open 4f shells, so it melted Y in place of Dy, and only the DFT relaxation tells the two apart. There Dy is trivalent, with its 4f electrons held in the core, so their levels are left out of the gap. The blank's layer has as many cations as this one. What HSE06 adds to the blank is taken from a blank with eight. No cell was tested for whether bonds still join the silica to the hafnia.", "check_against_measurements": "At this dose the method failed its check. With La, Al and Y, mean shifts from the blank were 0.37 V off, where predicting no shift gives 0.29, though the three came out in the measured order. From the stack with no layer, which wasn't the check's zero, they were 0.20 V off. The measured values were interpolated or scaled from other doses, and the other elements and quantities are unchecked at this one. Measured with Dy alone, in other stacks: about −0.25 V from a 1 nm cap, of which an unknown share reached the interface (Van Elshocht et al., Journal of Vacuum Science and Technology B 27, 209, 2009).", "limits": "There is no silicon channel, gate metal or fixed charge, and the layer was put at the interface by hand. The potentials have no explicit long-range electrostatics. PET-MAD's energies favour large dipoles more than r²SCAN's do, so it probably exaggerates differences between layers. The slab's free faces can set its gap. The melt's height is fixed by an assumed volume for each oxide, which the added thickness mostly repeats.", "note": "This is one small glass. Its step scatters from glass to glass by 0.6 to 1.2 V, depending on the layer, so only the mean of many is a prediction. A state's shares are as our DFT code divides it among the atoms, and another division would give other shares.", "caution": "Some of these results are doubtful; see the notes after them.", "zero_of_the_shifts": "The blank only adds HfO₂ to HfO₂, which should shift nothing, yet its vacuum step lies 0.41 ± 0.05 V from that of the stack with no layer, for an unknown cause. So the zero of these shifts is unsure by about that much, and those from the blank were mostly more negative than the measured ones.", "threshold_shift_of_all_cells_V": {"mean": -0.648, "standard_error": 0.07, "cells": 127, "mean_from_the_stack_with_no_layer": -0.243}, "r2SCAN": {"vacuum_step_hafnia_less_silica_eV": 0.135, "slab_gap_eV": 3.702, "highest_filled_state_shares": {"O": 0.95, "Si": 0.0, "Hf": 0.05, "Dy": 0.0}, "lowest_empty_state_shares": {"O": 0.61, "Si": 0.07, "Hf": 0.1, "Dy": 0.22}, "threshold_shift_V": -1.821, "largest_force_left_eV_per_angstrom": 0.345, "dopants": {"Dy": {"effective_coordination_number": 5.45, "oxygen_bond_angstrom": 2.286, "share_of_its_oxygens_on_Si": 0.49, "share_of_its_oxygens_on_Hf": 0.6}}, "Si_O_Si_bridges": 38, "oxygens_on_one_Si": 20, "O_O_bonds": 0}, "structure_from_the_learned_potentials": {"cell_angstrom": [10.5, 10.5, 30.0], "elements": "O O O O O Si O Si O O O O Si O Si O Si O Si O O O O Si O Si Si Si O Si O O O Si O Si Si O Si Si O O Si O O Si O Si O O O O O O O Si Si O O O O Si O O O O O O Si O O Si O Hf O O O O Hf Hf O O Hf O O Hf O O Hf O Hf O O O O O Hf O Hf O O O O O O O Hf O O O Hf Hf Hf O O Hf O Hf Hf O O O Hf Hf Hf O O O O O O Hf Hf Hf O O Hf O O O O O O Hf O Dy O O Dy Dy O Dy Dy O O O O O O O O Dy Dy O O Dy Dy Dy O O Dy O Dy O", "tags": "000101110101011001100000000101101110000000101101110011000101111110111101122221211211221121212222121122221221211221121212221111222112111211111212111111111111111111111111111111", "positions_angstrom": [[1.98, 3.914, 7.835], [7.871, 2.614, 7.953], [5.545, 5.747, 6.457], [3.207, 9.974, 10.56], [4.013, 0.08, 5.877], [0.828, 1.091, 12.019], [3.758, 5.05, 10.577], [2.036, 6.07, 15.109], [9.98, 6.447, 5.075], [7.186, 0.799, 12.397], [4.756, 4.007, 8.224], [9.978, 6.862, 11.561], [0.583, 4.335, 8.564], [4.32, 7.377, 9.447], [3.672, 6.711, 10.78], [0.914, 9.46, 8.814], [7.845, 2.907, 6.338], [2.657, 1.838, 15.72], [2.084, 10.496, 9.494], [8.814, 4.104, 5.816], [8.344, 1.584, 5.502], [6.611, 7.559, 8.134], [1.002, 4.284, 5.421], [5.262, 9.753, 6.493], [1.362, 9.98, 6.3], [8.335, 0.04, 6.025], [10.143, 5.045, 5.915], [8.502, 0.693, 11.47], [5.351, 8.254, 5.869], [7.438, 4.298, 13.982], [9.719, 1.448, 12.342], [2.798, 0.661, 8.128], [1.233, 4.955, 12.441], [7.395, 4.708, 11.041], [5.916, 4.887, 13.957], [9.176, 7.733, 5.713], [5.084, 4.227, 6.655], [10.095, 8.07, 7.01], [2.203, 3.553, 6.247], [0.196, 9.522, 7.366], [6.27, 3.27, 6.087], [4.989, 9.603, 8.08], [4.957, 5.809, 14.903], [9.394, 0.018, 7.28], [8.32, 1.623, 10.168], [4.641, 3.834, 9.825], [2.123, 1.965, 5.942], [5.882, 8.825, 14.298], [6.102, 3.914, 10.488], [8.612, 5.385, 14.302], [6.756, 10.362, 6.364], [8.835, 9.25, 5.096], [4.237, 7.199, 12.161], [7.172, 6.265, 11.142], [10.26, 2.956, 8.737], [2.582, 0.539, 6.529], [6.294, 7.138, 6.586], [6.292, 9.105, 10.303], [7.734, 7.048, 5.906], [0.993, 4.834, 15.364], [8.542, 4.301, 9.959], [0.813, 6.019, 11.276], [7.629, 2.938, 14.844], [3.436, 5.353, 14.373], [1.148, 1.0, 10.432], [10.331, 5.324, 7.518], [4.011, 2.533, 10.551], [0.792, 5.123, 9.919], [8.747, 2.855, 9.251], [5.312, 5.476, 16.452], [3.7, 4.014, 5.839], [5.504, 8.434, 9.084], [0.175, 0.108, 19.814], [1.87, 7.35, 23.397], [5.367, 0.667, 24.925], [0.119, 0.98, 23.098], [5.366, 3.474, 24.863], [3.824, 0.487, 18.475], [8.87, 2.1, 23.392], [3.888, 1.006, 20.558], [2.698, 6.716, 16.412], [1.867, 0.667, 24.92], [0.151, 2.061, 20.125], [1.649, 1.878, 18.396], [5.371, 8.727, 24.871], [5.371, 7.351, 23.402], [1.503, 2.373, 12.757], [8.666, 7.651, 21.202], [3.62, 10.015, 24.496], [1.849, 7.418, 21.317], [0.121, 10.017, 24.494], [0.711, 4.084, 19.612], [3.619, 0.981, 23.105], [8.87, 5.914, 24.922], [5.365, 5.913, 24.925], [7.124, 8.759, 22.92], [3.482, 2.371, 17.572], [0.119, 6.233, 23.103], [1.058, 0.422, 15.068], [0.49, 8.406, 18.61], [1.868, 5.913, 24.918], [3.619, 6.234, 23.102], [1.866, 3.474, 24.858], [7.119, 6.235, 23.11], [3.255, 8.299, 18.662], [3.613, 3.503, 22.908], [0.117, 4.763, 24.487], [5.434, 7.369, 21.282], [0.119, 8.754, 22.917], [10.306, 2.038, 15.118], [1.849, 9.951, 18.588], [3.616, 4.764, 24.489], [5.368, 2.099, 23.396], [8.859, 2.242, 21.148], [2.047, 2.208, 21.134], [7.121, 10.017, 24.501], [7.142, 4.166, 19.004], [1.868, 2.099, 23.389], [6.913, 8.578, 20.749], [1.873, 8.725, 24.866], [8.868, 3.475, 24.861], [0.114, 3.505, 22.904], [4.3, 0.82, 14.919], [2.645, 4.148, 20.043], [3.946, 6.464, 17.98], [7.916, 0.676, 16.741], [7.118, 3.508, 22.91], [7.12, 0.984, 23.111], [8.871, 8.726, 24.874], [8.668, 7.508, 16.498], [9.813, 9.74, 14.946], [7.118, 4.764, 24.494], [7.064, 2.894, 20.545], [3.601, 8.109, 20.689], [5.275, 9.867, 20.407], [8.874, 0.668, 24.922], [7.829, 2.644, 17.488], [2.562, 9.937, 20.603], [2.822, 4.348, 17.909], [1.189, 10.288, 12.889], [4.068, 2.84, 19.522], [3.628, 8.757, 22.915], [9.52, 2.287, 18.395], [8.871, 7.353, 23.402], [0.882, 10.318, 16.897], [0.43, 3.732, 17.375], [4.4, 1.85, 13.218], [9.007, 9.729, 11.146], [10.322, 3.756, 13.779], [9.367, 9.381, 17.435], [2.861, 9.921, 14.831], [5.102, 0.522, 11.454], [6.019, 10.338, 17.973], [6.83, 1.614, 19.035], [2.057, 7.078, 10.973], [4.909, 9.653, 13.23], [5.18, 1.795, 16.559], [7.844, 3.928, 12.421], [7.694, 9.213, 18.991], [1.344, 7.232, 14.192], [5.744, 9.868, 15.58], [3.241, 3.621, 12.506], [9.293, 7.58, 14.43], [5.469, 1.998, 21.363], [8.82, 4.346, 16.977], [7.372, 6.02, 17.534], [0.076, 8.538, 20.72], [8.22, 0.727, 14.577], [5.766, 7.209, 18.408], [3.522, 5.948, 19.9], [8.329, 7.883, 10.428], [7.436, 8.721, 13.905], [2.743, 8.627, 12.976], [5.198, 7.4, 14.692]]}, "structure_after_r2SCAN": {"cell_angstrom": [10.5, 10.5, 30.0], "elements": "O O O O O Si O Si O O O O Si O Si O Si O Si O O O O Si O Si Si Si O Si O O O Si O Si Si O Si Si O O Si O O Si O Si O O O O O O O Si Si O O O O Si O O O O O O Si O O Si O Hf O O O O Hf Hf O O Hf O O Hf O O Hf O Hf O O O O O Hf O Hf O O O O O O O Hf O O O Hf Hf Hf O O Hf O Hf Hf O O O Hf Hf Hf O O O O O O Hf Hf Hf O O Hf O O O O O O Hf O Dy O O Dy Dy O Dy Dy O O O O O O O O Dy Dy O O Dy Dy Dy O O Dy O Dy O", "tags": "000101110101011001100000000101101110000000101101110011000101111110111101122221211211221121212222121122221221211221121212221111222112111211111212111111111111111111111111111111", "positions_angstrom": [[1.98, 3.914, 7.835], [7.871, 2.614, 7.953], [5.545, 5.747, 6.457], [3.197, 9.929, 10.534], [4.013, 0.08, 5.877], [0.857, 1.082, 11.935], [3.809, 4.986, 10.552], [2.25, 6.05, 14.98], [9.98, 6.447, 5.075], [7.264, 0.658, 12.312], [4.756, 4.007, 8.224], [10.025, 6.816, 11.757], [0.583, 4.335, 8.564], [4.306, 7.333, 9.364], [3.708, 6.643, 10.705], [0.914, 9.46, 8.814], [7.845, 2.907, 6.338], [2.853, 1.794, 15.382], [2.083, 10.479, 9.468], [8.814, 4.104, 5.816], [8.344, 1.584, 5.502], [6.611, 7.559, 8.134], [1.002, 4.284, 5.421], [5.262, 9.753, 6.493], [1.362, 9.98, 6.3], [8.335, 0.04, 6.025], [10.143, 5.045, 5.915], [8.577, 0.622, 11.369], [5.351, 8.254, 5.869], [7.554, 4.26, 13.899], [9.754, 1.415, 12.262], [2.798, 0.661, 8.128], [1.33, 4.9, 12.406], [7.33, 4.516, 11.019], [6.043, 4.858, 13.794], [9.176, 7.733, 5.713], [5.084, 4.227, 6.655], [10.095, 8.07, 7.01], [2.203, 3.553, 6.247], [0.196, 9.522, 7.366], [6.27, 3.27, 6.087], [4.989, 9.603, 8.08], [5.126, 5.829, 14.718], [9.394, 0.018, 7.28], [8.308, 1.563, 10.099], [4.62, 3.736, 9.796], [2.123, 1.965, 5.942], [6.104, 8.732, 13.883], [6.068, 3.617, 10.514], [8.729, 5.35, 14.17], [6.756, 10.362, 6.364], [8.835, 9.25, 5.096], [4.318, 7.152, 12.054], [6.975, 6.038, 11.134], [10.26, 2.956, 8.737], [2.582, 0.539, 6.529], [6.294, 7.138, 6.586], [6.233, 9.068, 10.311], [7.734, 7.048, 5.906], [1.193, 4.833, 15.26], [8.489, 4.251, 9.924], [0.841, 5.99, 11.299], [7.731, 2.965, 14.87], [3.61, 5.319, 14.213], [1.173, 1.03, 10.359], [10.331, 5.324, 7.518], [3.89, 2.463, 10.451], [0.734, 5.126, 9.927], [8.756, 2.82, 9.236], [5.598, 5.522, 16.254], [3.7, 4.014, 5.839], [5.505, 8.397, 9.051], [0.335, -0.097, 19.372], [1.998, 7.071, 23.039], [5.496, 0.388, 24.566], [0.248, 0.701, 22.74], [5.495, 3.195, 24.504], [3.924, 0.303, 18.151], [8.999, 1.821, 23.034], [4.064, 0.726, 20.24], [2.996, 6.624, 16.268], [1.996, 0.388, 24.562], [0.337, 1.847, 19.834], [1.784, 1.929, 18.072], [5.5, 8.448, 24.513], [5.499, 7.072, 23.043], [1.558, 2.325, 12.706], [8.779, 7.372, 20.781], [3.749, 9.737, 24.138], [1.926, 7.165, 20.952], [0.25, 9.739, 24.136], [0.978, 3.967, 19.521], [3.748, 0.702, 22.746], [8.998, 5.636, 24.564], [5.493, 5.634, 24.566], [7.252, 8.48, 22.561], [3.6, 2.238, 17.314], [0.248, 5.954, 22.744], [1.252, 0.433, 14.877], [0.693, 8.126, 18.244], [1.996, 5.635, 24.56], [3.748, 5.955, 22.744], [1.994, 3.195, 24.499], [7.247, 5.956, 22.751], [3.535, 8.036, 18.402], [3.741, 3.225, 22.549], [0.245, 4.484, 24.129], [5.508, 7.097, 21.012], [0.248, 8.475, 22.558], [10.411, 1.971, 14.982], [2.087, 9.564, 18.263], [3.744, 4.485, 24.13], [5.497, 1.821, 23.037], [9.003, 2.011, 20.809], [2.221, 1.903, 20.809], [7.249, 9.738, 24.142], [7.365, 4.069, 18.745], [1.997, 1.82, 23.03], [6.992, 8.147, 20.183], [2.001, 8.446, 24.508], [8.997, 3.197, 24.503], [0.243, 3.226, 22.546], [4.523, 0.698, 14.656], [2.9, 3.915, 19.933], [4.236, 6.217, 17.827], [8.136, 0.656, 16.564], [7.246, 3.229, 22.551], [7.248, 0.706, 22.753], [9.0, 8.447, 24.516], [8.845, 7.501, 16.211], [9.896, 9.704, 14.75], [7.246, 4.486, 24.135], [7.226, 2.765, 20.297], [3.717, 7.848, 20.461], [5.456, 9.623, 20.019], [9.003, 0.389, 24.564], [8.09, 2.654, 17.262], [2.684, 9.679, 20.262], [3.124, 4.255, 17.695], [1.264, 10.268, 12.771], [4.242, 2.601, 19.258], [3.757, 8.479, 22.556], [9.762, 2.275, 18.153], [8.999, 7.074, 23.044], [1.128, 10.212, 16.649], [0.691, 3.812, 17.332], [4.544, 1.802, 13.016], [9.164, 9.702, 11.01], [10.439, 3.772, 13.795], [9.572, 9.368, 17.161], [3.061, 9.843, 14.64], [5.181, 0.549, 11.249], [6.256, 10.347, 17.719], [7.03, 1.554, 18.732], [2.094, 7.021, 10.933], [5.021, 9.588, 12.951], [5.325, 1.586, 16.306], [7.905, 3.761, 12.368], [7.884, 9.082, 18.604], [1.532, 7.219, 14.095], [6.264, 9.872, 15.066], [3.299, 3.56, 12.47], [9.6, 7.53, 14.208], [5.647, 1.744, 21.015], [9.118, 4.376, 16.796], [7.686, 5.989, 17.29], [0.17, 8.339, 20.369], [8.372, 0.767, 14.432], [6.131, 6.983, 18.495], [3.752, 5.716, 19.72], [8.066, 7.877, 11.068], [7.551, 8.307, 13.243], [2.859, 8.642, 12.771], [5.351, 7.421, 14.51]]}, "notes_on_the_results": {"known_limit": "Where our DFT code holds a lanthanide's 4f shell in the core, it uses pslibrary's PAW files with an added f projector. That projector was set by agreement with VASP, so a repeat in VASP isn't wholly independent. "}, "run_times": ["melt and quench of 2 cells with the learned potential PET-MAD, 64 runs (174 atoms): 2,479 to 5,408 s each on 4 vCPUs (AMD EPYC, Intel Xeon).", "r²SCAN relaxation in our DFT code, 127 runs (174 atoms): 151 to 1,354 s each on 16 vCPUs (AMD EPYC, Intel Xeon).", "HSE06 single point in our DFT code, 4 runs (174 atoms): 646 to 1,273 s each on 16 vCPUs (AMD EPYC, Intel Xeon)."]}